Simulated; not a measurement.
{"formula": "RbAu3Se2", "space_group": "P-3m1", "property": "dielectric response", "method": {"name": "r²SCAN perturbation theory for the field, and r²SCAN+rVV10 finite displacements for the vibrations, at 0 K", "program": "dft", "known_error": "In our tests against measurements, in r²SCAN, electronic permittivities over 5, in transition metals' compounds, were typically 16% too high (12 crystals), and static ones under 20 in those compounds were 13% off (10, mostly measured at room temperature)."}, "notes": ["The indices and the reflectance, at normal incidence, hold well below the gap and above the vibrations, and the polarisability is by Clausius and Mossotti's relation. A single permittivity is a mean over directions, and the single index and the reflectance follow from the mean electronic permittivity. The principal indices are listed lowest first, and the birefringence is their spread.", "Tensors have x along a and y in the plane of a and b, and a Born tensor is that of the atom at its site's listed position, with a row for each direction of the field.", "The listed frequencies are harmonic, at Γ and transverse, with each degenerate set given once. Stability away from Γ wasn't calculated.", "The values leave out spin–orbit coupling.", "The remaining notes are on the crystal's structure and ground state.", "The gap in r²SCAN+rVV10 is typically 20 to 30% too narrow, by our tests.", "With spin–orbit coupling a gap in r²SCAN+rVV10 is usually too narrow, so it needn't be nearer the real one than the gap without."], "structure": {"cell": {"a": 6.076, "c": 5.223}, "sites": [["Rb", "1a", 0, 0, 0], ["Au", "3f", 0.5, 0, 0.5], ["Se", "2d", "1/3", "2/3", 0.1691]], "relaxed_in": "r²SCAN+rVV10", "starting_structure": "a measured one from the Crystallography Open Database"}, "values": {"static_permittivity": 9.26, "electronic_permittivity": 6.59, "ionic_permittivity": 2.67, "refractive_index": 2.57, "principal_refractive_indices": [2.316, 2.684, 2.684], "birefringence": 0.368, "reflectance_below_the_gap": 0.193, "electronic_polarisability_Å3_per_formula_unit": 25.9, "static_permittivity_tensor": [[9.16, 0, 0], [0, 9.16, 0], [0, 0, 9.46]], "electronic_permittivity_tensor": [[7.21, 0, 0], [0, 7.21, 0], [0, 0, 5.36]], "born_charges_e": [{"site": "Rb", "mean": 1.4, "tensor": [[1.44, 0, 0], [0, 1.44, 0], [0, 0, 1.31]]}, {"site": "Au", "mean": 0.31, "tensor": [[-0.39, 0, 0], [0, 0.98, 0.98], [0, 0.38, 0.34]]}, {"site": "Se", "mean": -1.17, "tensor": [[-1.17, 0, 0], [0, -1.17, 0], [0, 0, -1.16]]}], "infrared_active_frequencies_cm-1": [42, 47, 59, 74, 75, 199, 245], "permittivity_that_each_adds": [1.25, 0.01, 0.53, 0.51, 0.06, 0.25, 0.05], "other_optical_frequencies_cm-1": [41, 160, 215], "highest_polar_longitudinal_frequency_cm-1": 248}, "ground_state": {"method": "r²SCAN+rVV10", "program": "dft", "energy_above_hull_meV_per_atom": 24, "magnetic_order": "none"}, "notes_on_the_results": {"notes": ["Of the 2.67 that the ions add to the mean permittivity, 1.25 comes from the vibration at 42 cm⁻¹ (kinetic energy 90% Rb), 0.53 from that at 59 cm⁻¹ (52% Au and 39% Rb) and 0.51 from that at 74 cm⁻¹ (50% Rb, 33% Au and 18% Se). The polar vibrations' mean frequency, weighted by what each adds and taken over inverse squares, is 52 cm⁻¹.", "The lowest optical vibration's kinetic energy is 100% Au, and the highest one's 56% Se and 44% Au.", "The structure's symmetry forbids piezoelectricity."]}, "run_times": {"this_property": ["r²SCAN+rVV10 finite-difference Γ-point phonons with their ground state (6 atoms, 5×5×5 k-mesh): 83 s on 4 vCPUs (Intel Xeon 6975P-C).", "r²SCAN DFPT permittivity and Born charges with their ground state (6 atoms, 5×5×5 k-mesh, 252-point k-mesh for the density and further k-points of its own for the field's response): 32 s on 16 vCPUs (AMD EPYC).", "Together these used 14 vCPU-minutes."]}}